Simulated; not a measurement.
{"series": "A metal's adatom takes a ligand from the terrace and desorbs (the metal and its face: Ru on Ru(10-10); the element that it takes: Cl; the atoms of that element that it already has: 0; its other ligands, which are O atoms: 2)", "what_changes": "the atoms of that element on the cell's terrace", "about": "These values are gathered from the members' own records, and the series may have further members that aren't given here. A pair of members is compared in the methods that have both. The methods disagree on it if two put it in opposite orders, each by more than any stated margin, and it's otherwise too close to tell if one is within that margin. Signs are counted likewise. A percentage is null where the mean size is within the margin. Agreement between methods doesn't show that they're right.", "quantities": [{"quantity": "the barrier to the ligand's uptake, from the lowest earlier minimum, in eV", "methods_and_checks": [{"for": ["1"], "about": "Plane-wave PAW DFT on slabs in the DFT code, with no zero-point terms. A learned potential proposed the structures, r²SCAN+rVV10 converged them, and any other method is a single point on those. This sort of step hasn't been checked against measurements. In a related check of 14 measured bonds of H, O, Cl and I atoms to metals, r²SCAN+rVV10 overbound by a mean 12% (28% in the four with a halogen), where RPBE erred by 5%. The methods' agreement is therefore also counted without them. Each member's path starts from just one arrangement. So a difference of several tenths of an eV, or as much as a barrier itself, may only reflect the side from which the ligand comes, or a missed path."}, {"for": ["4", "6"], "about": "Plane-wave PAW DFT on slabs in the DFT code, with no zero-point terms. A learned potential proposed the structures, r²SCAN+rVV10 converged them, and any other method is a single point on those. This sort of step hasn't been checked against measurements. In a related check of 14 measured bonds of H, O, Cl and I atoms to metals, r²SCAN+rVV10 overbound by a mean 12% (28% in the four with a halogen), where RPBE erred by 5%. RPBE has no dispersion term, so can put a state that dispersion binds, as it does a large adsorbed molecule, far too high. The methods' agreement is therefore also counted without it. Each member's path starts from just one arrangement. So a difference of several tenths of an eV, or as much as a barrier itself, may only reflect the side from which the ligand comes, or a missed path."}], "members": [{"member": "1", "note": "Its own record lists a doubt.", "r²SCAN+rVV10": 0.53, "rev-vdW-DF2": 0.53, "RPBE": 0.5}, {"member": "4", "note": "Its own record lists a doubt.", "r²SCAN+rVV10": 0.32, "rev-vdW-DF2": 0.27, "RPBE": 0.07}, {"member": "6", "note": "Its own record lists a doubt.", "r²SCAN+rVV10": 0.52, "rev-vdW-DF2": 0.44, "RPBE": 0.22}], "agreement": {"margin": 0.03, "rev-vdW-DF2 against r²SCAN+rVV10": {"on_each_member's_sign": {"agree": 3, "disagree": 0}, "on_each_pair's_order": {"agree": 2, "disagree": 0, "too_close_to_tell": 1}, "mean_difference": -0.0433, "mean_absolute_difference_as_percent_of_the_mean_size": 9.5, "mean_absolute_difference_in_changes_between_members_as_percent_of_their_mean_size": 38.1}, "RPBE against r²SCAN+rVV10": {"on_each_member's_sign": {"agree": 3, "disagree": 0}, "on_each_pair's_order": {"agree": 2, "disagree": 0, "too_close_to_tell": 1}, "mean_difference": -0.193, "mean_absolute_difference_as_percent_of_the_mean_size": 42.3, "mean_absolute_difference_in_changes_between_members_as_percent_of_their_mean_size": 128.6}}}, {"quantity": "the reaction energy of the ligand's uptake, to the lowest adsorbed product found, in eV", "methods_and_checks": [{"for": ["1"], "about": "Plane-wave PAW DFT on slabs in the DFT code, with no zero-point terms. A learned potential proposed the structures, r²SCAN+rVV10 converged them, and any other method is a single point on those. This sort of step hasn't been checked against measurements. In a related check of 14 measured bonds of H, O, Cl and I atoms to metals, r²SCAN+rVV10 overbound by a mean 12% (28% in the four with a halogen), where RPBE erred by 5%. The methods' agreement is therefore also counted without them."}, {"for": ["4", "6"], "about": "Plane-wave PAW DFT on slabs in the DFT code, with no zero-point terms. A learned potential proposed the structures, r²SCAN+rVV10 converged them, and any other method is a single point on those. This sort of step hasn't been checked against measurements. In a related check of 14 measured bonds of H, O, Cl and I atoms to metals, r²SCAN+rVV10 overbound by a mean 12% (28% in the four with a halogen), where RPBE erred by 5%. RPBE has no dispersion term, so can put a state that dispersion binds, as it does a large adsorbed molecule, far too high. The methods' agreement is therefore also counted without it."}], "members": [{"member": "1", "note": "Its own record lists a doubt.", "r²SCAN+rVV10": 0.47, "rev-vdW-DF2": 0.47, "RPBE": 0.52}, {"member": "4", "note": "Its own record lists a doubt.", "r²SCAN+rVV10": 0.27, "rev-vdW-DF2": 0.21, "RPBE": -0.02}, {"member": "6", "note": "Its own record lists a doubt.", "r²SCAN+rVV10": 0.33, "rev-vdW-DF2": 0.22, "RPBE": -0.19}], "agreement": {"margin": 0.03, "rev-vdW-DF2 against r²SCAN+rVV10": {"on_each_member's_sign": {"agree": 3, "disagree": 0}, "on_each_pair's_order": {"agree": 2, "disagree": 0, "too_close_to_tell": 1}, "mean_difference": -0.0567, "mean_absolute_difference_as_percent_of_the_mean_size": 15.9, "mean_absolute_difference_in_changes_between_members_as_percent_of_their_mean_size": 55.0}, "RPBE against r²SCAN+rVV10": {"on_each_member's_sign": {"agree": 1, "disagree": 1, "too_close_to_tell": 1}, "on_each_pair's_order": {"agree": 2, "disagree": 1}, "mean_difference": -0.253, "mean_absolute_difference_as_percent_of_the_mean_size": 80.4, "mean_absolute_difference_in_changes_between_members_as_percent_of_their_mean_size": 285.0}}}, {"quantity": "the desorption energy of the lowest adsorbed product found, in eV", "methods_and_checks": [{"for": ["1"], "about": "Plane-wave PAW DFT on slabs in the DFT code, with no zero-point terms. A learned potential proposed the structures, r²SCAN+rVV10 converged them, and any other method is a single point on those. This sort of step hasn't been checked against measurements. In a related check of 14 measured bonds of H, O, Cl and I atoms to metals, r²SCAN+rVV10 overbound by a mean 12% (28% in the four with a halogen), where RPBE erred by 5%. The methods' agreement is therefore also counted without them."}, {"for": ["4", "6"], "about": "Plane-wave PAW DFT on slabs in the DFT code, with no zero-point terms. A learned potential proposed the structures, r²SCAN+rVV10 converged them, and any other method is a single point on those. This sort of step hasn't been checked against measurements. In a related check of 14 measured bonds of H, O, Cl and I atoms to metals, r²SCAN+rVV10 overbound by a mean 12% (28% in the four with a halogen), where RPBE erred by 5%. RPBE has no dispersion term, so can put a state that dispersion binds, as it does a large adsorbed molecule, far too high. The methods' agreement is therefore also counted without it."}], "members": [{"member": "1", "note": "Its own record lists a doubt.", "r²SCAN+rVV10": 6.74, "rev-vdW-DF2": 6.38, "RPBE": 4.68}, {"member": "4", "note": "Its own record lists a doubt.", "r²SCAN+rVV10": 6.24, "rev-vdW-DF2": 5.75, "RPBE": 3.7}, {"member": "6", "note": "Its own record lists a doubt.", "r²SCAN+rVV10": 5.41, "rev-vdW-DF2": 4.97, "RPBE": 3.0}], "agreement": {"margin": 0.03, "all methods but RPBE": {"on_each_member's_sign": {"agree": 3, "disagree": 0}, "on_each_pair's_order": {"agree": 3, "disagree": 0}}, "all methods": {"on_each_member's_sign": {"agree": 3, "disagree": 0}, "on_each_pair's_order": {"agree": 3, "disagree": 0}}, "rev-vdW-DF2 against r²SCAN+rVV10": {"on_each_member's_sign": {"agree": 3, "disagree": 0}, "on_each_pair's_order": {"agree": 3, "disagree": 0}, "mean_difference": -0.43, "mean_absolute_difference_as_percent_of_the_mean_size": 7.0, "mean_absolute_difference_in_changes_between_members_as_percent_of_their_mean_size": 9.8}, "RPBE against r²SCAN+rVV10": {"on_each_member's_sign": {"agree": 3, "disagree": 0}, "on_each_pair's_order": {"agree": 3, "disagree": 0}, "mean_difference": -2.34, "mean_absolute_difference_as_percent_of_the_mean_size": 38.1, "mean_absolute_difference_in_changes_between_members_as_percent_of_their_mean_size": 36.1}}}, {"quantity": "the reaction energy, to the product in the gas, in eV", "methods_and_checks": [{"for": ["1"], "about": "Plane-wave PAW DFT on slabs in the DFT code, with no zero-point terms. A learned potential proposed the structures, r²SCAN+rVV10 converged them, and any other method is a single point on those. This sort of step hasn't been checked against measurements. In a related check of 14 measured bonds of H, O, Cl and I atoms to metals, r²SCAN+rVV10 overbound by a mean 12% (28% in the four with a halogen), where RPBE erred by 5%. The methods' agreement is therefore also counted without them."}, {"for": ["4", "6"], "about": "Plane-wave PAW DFT on slabs in the DFT code, with no zero-point terms. A learned potential proposed the structures, r²SCAN+rVV10 converged them, and any other method is a single point on those. This sort of step hasn't been checked against measurements. In a related check of 14 measured bonds of H, O, Cl and I atoms to metals, r²SCAN+rVV10 overbound by a mean 12% (28% in the four with a halogen), where RPBE erred by 5%. RPBE has no dispersion term, so can put a state that dispersion binds, as it does a large adsorbed molecule, far too high. The methods' agreement is therefore also counted without it."}], "members": [{"member": "1", "note": "Its own record lists a doubt.", "r²SCAN+rVV10": 7.2, "rev-vdW-DF2": 6.85, "RPBE": 5.2}, {"member": "4", "note": "Its own record lists a doubt.", "r²SCAN+rVV10": 6.51, "rev-vdW-DF2": 5.96, "RPBE": 3.68}, {"member": "6", "note": "Its own record lists a doubt.", "r²SCAN+rVV10": 5.74, "rev-vdW-DF2": 5.19, "RPBE": 2.81}], "agreement": {"margin": 0.03, "all methods but RPBE": {"on_each_member's_sign": {"agree": 3, "disagree": 0}, "on_each_pair's_order": {"agree": 3, "disagree": 0}}, "all methods": {"on_each_member's_sign": {"agree": 3, "disagree": 0}, "on_each_pair's_order": {"agree": 3, "disagree": 0}}, "rev-vdW-DF2 against r²SCAN+rVV10": {"on_each_member's_sign": {"agree": 3, "disagree": 0}, "on_each_pair's_order": {"agree": 3, "disagree": 0}, "mean_difference": -0.483, "mean_absolute_difference_as_percent_of_the_mean_size": 7.5, "mean_absolute_difference_in_changes_between_members_as_percent_of_their_mean_size": 13.7}, "RPBE against r²SCAN+rVV10": {"on_each_member's_sign": {"agree": 3, "disagree": 0}, "on_each_pair's_order": {"agree": 3, "disagree": 0}, "mean_difference": -2.59, "mean_absolute_difference_as_percent_of_the_mean_size": 39.9, "mean_absolute_difference_in_changes_between_members_as_percent_of_their_mean_size": 63.7}}}]}